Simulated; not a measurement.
{"formula": "Ni2InS3", "space_group": "P-3m1", "property": "orbital make-up of the electronic states", "method": {"name": "r²SCAN, with Löwdin's projections of the states", "program": "our DFT code", "known_error": "In our tests on 61 crystals, our DFT code and VASP agreed within 0.05 eV on a centre and 1 point on a share nine times in ten, but another choice of orbitals often changes a share by 10 to 60% of itself, and typically moves a centre by 0.1 eV, or by 0.3 for an early metal's d and 0.7 for a metal's p."}, "notes": ["Our DFT code projects the states on free atoms' orbitals, made orthogonal by Löwdin's method, and our own script averages over energy, so counts and shares are approximate.", "A shell's centre is the mean energy of the middle 80% of its filled states, over all its element's atoms, and its marks are the means around their 10% and 90% points. Its count includes its share of the bonds, so a formally empty shell has one too.", "Energies are from the Fermi level, and states are counted down to −12 eV, or −17 for In 5s, In 5p and S 3p. A shell may have gaps between its marks, so its centre is a mean and needn't be a level. Weight in a distant band can pull a mark far out, and the centre too.", "Densities of states are of both spins, and are converged to about 5%, except beside narrow peaks and in dips. Those at the Fermi level are averaged over about 0.1 eV, so beside a steep edge they take in its tail.", "The rest of the states lies in shells that aren't named, such as most elements' outer s, or in no orbital, as between the atoms. Most metals' empty p shells aren't projected on, so their neighbours' counts and shares take in part of that weight.", "These states are calculated without spin–orbit coupling, which would split In 5p.", "The remaining notes are on the crystal's structure and ground state.", "Without a U, r²SCAN can turn an insulating sulfide or selenide with moments into a metal, as r²SCAN did GaV₄S₈ in our tests, though most such metals had no gap in HSE06 either.", "r²SCAN can give a metal moments that are too large, or that the real one lacks, and can choose the wrong order."], "caution": "The crystal's structure or ground state is in some doubt; see the notes after the results.", "structure": {"cell": {"a": 6.809, "c": 5.052}, "sites": [["Ni", "1a", 0, 0, 0], ["Ni", "3e", 0.5, 0, 0], ["In", "2d", "1/3", "2/3", 0.3822], ["S", "6i", 0.1757, 0.8243, 0.7745]], "relaxed_in": "r²SCAN", "starting_structure": "a calculated one from the Alexandria database"}, "values": {"filled_shells": {"Ni 3d": {"electrons_per_atom": 8.6, "centre_eV": -2.76, "lower_mark_eV": -4.8, "upper_mark_eV": -1.6}, "In 5s": {"electrons_per_atom": 1.4, "centre_eV": -5.1, "lower_mark_eV": -8.6, "upper_mark_eV": -1.0}, "In 5p": {"electrons_per_atom": 1.5, "centre_eV": null, "lower_mark_eV": null, "upper_mark_eV": -1.3}, "S 3p": {"electrons_per_atom": 4.6, "centre_eV": -4.16, "lower_mark_eV": -6.7, "upper_mark_eV": -1.5}}, "states_at_the_fermi_level_per_eV_per_atom": 0.22, "mean_states_per_eV_per_atom_in_ranges_from_the_fermi_level": {"−1.5 to 0 eV": 0.31, "−0.3 to 0 eV": 0.19, "0 to 0.3 eV": 0.36, "0 to 1.5 eV": 0.54}, "shares_at_the_fermi_level_percent": {"Ni 3d": 40, "S 3p": 32, "In 5s": 12, "In 5p": 9, "the rest": 8}, "states_at_the_fermi_level_per_eV_per_atom_of_its_element": {"Ni 3d": 0.26, "In 5s": 0.16, "In 5p": 0.12, "S 3p": 0.14}}, "ground_state": {"method": "r²SCAN", "program": "our DFT code", "energy_above_hull_meV_per_atom": 81, "magnetic_order": "antiferromagnetic"}, "notes_on_the_results": {"notes": ["Part of In 5p lies far down, among the s bands, which pull its lower mark down to −14.5 eV, and can pull its centre too, which comes out at −5.89 eV, so neither is given as a value.", "Within 1.5 eV of the Fermi level the density of states, per eV and atom and averaged over about 0.1 eV, is highest (0.97) at the lower end of that range. Within 1.5 eV of the Fermi level it is lowest (0.18) at −0.10 eV.", "The remaining notes are on the crystal's structure and ground state.", "A non-collinear magnetic order, of which none was calculated, is likely to be lower.", "In its magnetic order, a distortion strains the crystal by up to 0.2%, which is averaged out in the structure that is given."]}, "run_times": {"this_property": ["Our DFT code, r²SCAN single point with density of states (24 atoms, 105 k-points, 780-point k-mesh for the density of states, spin-polarised): 82 s on 16 vCPUs (AMD EPYC)."]}}